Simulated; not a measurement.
{"formula": "AgMo(SO4)2", "space_group": "C2/m", "property": "Bader charges", "method": {"name": "r²SCAN+U (U = 2.7 eV on Mo), with Bader's analysis of the density", "program": "our DFT code", "known_error": "In our tests on over 100 crystals, our DFT code's and VASP's mean charges of an element differed by 0.01 e in the median, and by about 0.3 e at most, in perchlorates, where our DFT code's match a calculation with all the electrons."}, "notes": ["A Bader charge is not an oxidation state: in a salt it's usually smaller, and in an alloy it also counts how the atoms share the space.", "Our own script averages the atoms' charges, and gives any maximum of the density on a bond between two like atoms of a non-metal or metalloid to those atoms.", "The remaining notes are on the crystal's structure and ground state.", "The gap in r²SCAN+U may be too narrow, but a U on Mo or W can also open a gap in a crystal that is really a metal.", "r²SCAN+U can choose the wrong magnetic order, or give one to a crystal that really has none."], "caution": "The crystal's structure or ground state is in some doubt; see the notes after the results.", "values": {"mean_charges_e": {"Ag": 0.81, "Mo": 2.14, "S": 4.09, "O": -1.39}, "mean_basin_volumes_Å3": {"Ag": 20.0, "Mo": 12.6, "S": 3.6, "O": 14.8}}, "structure": {"cell": {"a": 8.202, "b": 5.314, "c": 7.383, "beta": 90.06}, "sites": [["Ag", "2a", 0, 0, 0], ["Mo", "2c", 0, 0, 0.5], ["S", "4i", 0.3588, 0, 0.7225], ["O", "4i", 0.2504, 0, 0.5619], ["O", "4i", 0.2762, 0, 0.8947], ["O", "8j", 0.0334, 0.2725, 0.2914]], "relaxed_in": "r²SCAN+U (U = 2.7 eV on Mo)", "starting_structure": "a calculated one from the Alexandria database"}, "ground_state": {"method": "r²SCAN+U", "program": "our DFT code", "energy_above_hull_meV_per_atom": 0, "magnetic_order": "ferromagnetic", "kind_of_order_is_decided_in_this_method": false}, "notes_on_the_results": {"notes": ["The remaining notes are on the crystal's structure and ground state.", "The crystal's relaxation began in space group P-3m1 with 12 atoms in the primitive cell, and didn't keep that symmetry.", "The magnetic order is undecided, since an order that lay near or below parallel spins in rougher runs has no final run on this structure."]}, "run_times": {"this_property": ["Our DFT code, r²SCAN+U single point with Bader charges (24 atoms, 144 k-points, spin-polarised): 50 s on 16 vCPUs (AMD EPYC)."]}}